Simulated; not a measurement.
{"formula": "AlF3", "space_group": "R-3c", "property": "electric field gradients and quadrupole couplings", "method": {"name": "r²SCAN", "program": "dft", "known_error": "In our tests on 74 crystals, 83 quadrupole couplings of various elements lay typically 10% from the measured ones, and within 25% four times in five, though small ones can be far off."}, "notes": ["The gradients are for atoms at rest. Vzz is the tensor's principal value of largest size. A coupling is the size of eQVzz/h, for the isotope's tabulated quadrupole moment Q (Stone, IAEA, INDC(NDS)-0833, 2021).", "The remaining notes are on the crystal's structure and ground state.", "The gap of a halide in r²SCAN is typically 25 to 35% too narrow, by our tests."], "structure": {"cell": {"a": 4.883, "c": 12.482}, "sites": [["Al", "6b", 0, 0, 0], ["F", "18e", 0.4134, 0, 0.25]], "relaxed_in": "r²SCAN", "starting_structure": "a measured one from the Crystallography Open Database"}, "values": {"sites": {"Al": {"Vzz_1e21_V_per_m2": -0.085, "asymmetry": 0.0, "Vzz_axis": "along c", "isotope": "27Al", "quadrupole_coupling_size_MHz": 0.3, "highest_NQR_line_MHz": 0.09}, "F": {"Vzz_1e21_V_per_m2": 11.9, "asymmetry": 0.12}}}, "ground_state": {"method": "r²SCAN", "program": "dft", "energy_above_hull_meV_per_atom": 0, "magnetic_order": "none"}, "notes_on_the_results": {"notes": ["By Löwdin's projections, Al's p orbital along the axis of Vzz holds 0.35 electrons, and the two across it 0.35 each on average. These counts move charge from anions to cations, so they compare only between sites with like neighbours, and to about 0.03 electron. So small an imbalance says little about the gradient."]}, "run_times": {"this_property": ["r²SCAN single point with electric field gradients (8 atoms, 432 k-points): 4 s on 4 vCPUs (Intel Xeon).", "r²SCAN single point (8 atoms, 432 k-points): 3 s on 4 vCPUs (AMD EPYC).", "Together these used 28 vCPU-seconds."]}}